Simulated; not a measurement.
{"formula": "Ba2(Se2O5)(SeO3)", "space_group": "P-1", "property": "relaxed structure and formation energy", "method": {"name": "r²SCAN", "program": "dft", "known_error": "On oxides and halides in our tests, it missed measured formation enthalpies by 0.07 eV per atom and volumes by 1% on average. Its competing phases and elements may have used any of our builds. Put on one zero, their energies agreed within 0.13 meV per atom in nine of ten, but about one magnetic run in fifty ended in another state."}, "notes": ["The hull is built from a list of measured and predicted phases of these elements, in the same method. Most of those were relaxed by a learned potential and then loosely by DFT, which in a few left the potential's cell as it was.", "A label such as Ba1 counts that element's sites, in the structure's order.", "The formation energy is relative to bcc Ba, trigonal Se and O₂ molecules.", "The gap in r²SCAN is typically 20 to 30% too narrow, by our tests."], "caution": "Some of these results are doubtful; see the notes after them.", "values": {"formation_energy_eV_per_atom": -1.742, "energy_above_hull_meV_per_atom": 31, "cohesive_energy_eV_per_atom": 4.39, "band_gap_eV": 3.79, "gap_is_direct": false, "least_direct_gap_eV": 3.84, "density_g_per_cm3": 4.25, "volume_Å3_per_atom": 19.23, "magnetic_order": "none", "dimensions_of_bonding": 3, "is_polar": false, "nearest_neighbours_Å": {"Se–O": 1.66, "Ba–O": 2.69}, "neighbours": {"Ba1": "8 O (7 at 2.69 to 2.99 and 1 at 3.49 Å) [1 more O at 3.78 Å]", "Ba2": "8 O at 2.71 to 2.81 Å", "Se1 and Se3": "3 O at 1.67 to 1.81 Å [SeO₃ trigonal pyramid]", "Se2": "3 O (1 at 1.66, 1 at 1.67 and 1 at 1.88 Å, the nearest two 104° apart)", "O1": "2 Se at 1.81 and 1.88 Å (130° apart)", "O2, O4, O6 and O7": "1 Se at 1.67 to 1.69 Å and 2 Ba at 2.70 to 2.81 Å", "O3 and O8": "1 Se at 1.71 to 1.72 Å and 3 Ba at 2.73 to 2.99 Å", "O5": "1 Se at 1.66 Å and 2 Ba at 2.69 and 3.49 Å"}, "shortest_distances_of_other_pairs_Å": {"Ba–Se": 3.54, "Ba–Ba": 3.89}, "lowest_mixture_of_other_formulas": [{"formula": "BaSe2O5", "space_group": "P2_1/c", "share_of_atoms": 0.615, "formation_energy_eV_per_atom": -1.591, "structure_is_from": "the Materials Project"}, {"formula": "BaSeO3", "space_group": "P2_1/m", "share_of_atoms": 0.385, "formation_energy_eV_per_atom": -2.066, "structure_is_from": "the Materials Project"}], "energy_above_that_mixture_meV_per_atom": 31}, "structure": {"cell": {"a": 5.929, "b": 9.004, "c": 9.811, "alpha": 94.48, "beta": 95.78, "gamma": 105.14}, "sites": [["Ba", "2i", 0.1732, 0.3079, 0.0262], ["Ba", "2i", 0.2625, 0.543, 0.6465], ["Se", "2i", 0.1415, 0.1563, 0.3981], ["Se", "2i", 0.3395, 0.945, 0.836], ["Se", "2i", 0.3536, 0.6794, 0.2446], ["O", "2i", -0.1061, 0.0204, 0.2919], ["O", "2i", 0.0192, 0.2875, 0.4653], ["O", "2i", 0.0724, 0.5791, 0.1798], ["O", "2i", 0.2368, 0.7575, 0.855], ["O", "2i", 0.2681, 0.0347, 0.9728], ["O", "2i", 0.3027, 0.2431, 0.2818], ["O", "2i", 0.4001, 0.6173, 0.4001], ["O", "2i", 0.509, 0.5823, 0.1491]], "relaxed_in": "r²SCAN", "before_relaxation": {"source": "a guess, made by putting other elements into another crystal's structure, and relaxing or resizing it with learned potentials", "space_group": "P-1", "cell": {"a": 6.022, "b": 8.959, "c": 9.64, "alpha": 91.92, "beta": 95.72, "gamma": 98.78}, "sites": [["Ba", "2i", 0.2006, 0.3193, 0.036], ["Ba", "2i", 0.2585, 0.5451, 0.6464], ["Se", "2i", 0.212, 0.17, 0.4236], ["Se", "2i", 0.2622, 0.9432, 0.787], ["Se", "2i", 0.3226, 0.6766, 0.2345], ["O", "2i", 0.0006, 0.0298, 0.3244], ["O", "2i", 0.061, 0.2975, 0.4787], ["O", "2i", 0.0641, 0.5725, 0.178], ["O", "2i", 0.1923, 0.7679, 0.8406], ["O", "2i", 0.2366, 0.0585, 0.9188], ["O", "2i", 0.3501, 0.2524, 0.2968], ["O", "2i", 0.3888, 0.6177, 0.3957], ["O", "2i", 0.4933, 0.5821, 0.1421]]}}, "notes_on_the_results": {"notes": ["DFT reaches this structure both by itself and after a learned potential has taken the relaxation's first steps. No distortion of lower symmetry was looked for, except any that an order of spins or orbitals brings, so the crystal may be unstable against one.", "The crystal's relaxation moved far from the starting structure.", "Through its 8 O, Ba1 shares edges with 6 Ba and 2 Se, and corners with 4 Se. Through its 8 O, Ba2 shares edges with 5 Ba and 1 Se, and corners with 6 Se. Through its 3 O, Se1 shares corners with 4 Ba and 1 Se (Se–O–Se 130°). Through its 3 O, Se2 shares an edge with 1 Ba, and corners with 2 Ba and 1 Se (Se–O–Se 130°). Through its 3 O, Se3 shares edges with 2 Ba, and corners with 4 Ba.", "No moments survive from a start with parallel spins.", "The band gap is indirect, from the zone-boundary point k = (0.5, −0.5, 0) to a point near k = (−0.12, 0.28, 0.16). The least direct gap lies at Γ. Here k is in the reciprocal axes of the conventional cell."]}, "run_times": {"relaxation_and_ground_state": ["The learned potential PET-MAD, first guess at the structure, which DFT may not use (26 atoms): 26 s on 4 vCPUs (AMD EPYC).", "r²SCAN single point, 3 runs (26 atoms): from 14 s (24 k-points, spin-polarised) to 23 s (84 k-points) on 16 vCPUs (AMD EPYC), summing to 51 s.", "r²SCAN relaxation, 3 runs (26 atoms): from 9 s (12 k-points, 2 steps) to 26 s (24 k-points, 8 steps) on 16 vCPUs (AMD EPYC), summing to 59 s.", "r²SCAN single point with band energies, 3 runs (26 atoms, 24 k-points): from 12 s (bands at 30 k-points) to 28 s (bands at 85 k-points) on 16 vCPUs (AMD EPYC), summing to 55 s.", "Together these used 46 vCPU-minutes."]}}